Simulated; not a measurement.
{"formula": "RaIrCl6", "space_group": "C2/c", "property": "band gap", "method": {"name": "HSE06, without phonons or spin–orbit coupling", "program": "The DFT code (and the DFT code for the ground state's spin–orbit coupling)", "known_error": "In our one test on a magnet of a 4d or 5d metal HSE06's gap was about 2 eV wider than the measured one, and in 44 magnetic insulators of 3d metals it missed by 0.7 eV on average."}, "notes": ["Whether the gap is direct is judged in the zone of the magnetic cell, which is 4 times as large as the crystal's primitive cell and folds its bands.", "HSE06 with spin–orbit coupling isn't set up here for magnets.", "Spin–orbit coupling, which is left out, may change this gap.", "An atomic sphere holds only a third to three quarters of a 4d or 5d ion's spin.", "The remaining notes are on the crystal's structure and ground state.", "Nearly all the compounds of Ra from which the hull is built are copies of like elements' compounds, so a missing competing phase is likelier than usual.", "The ground state's two gaps alone don't show whether spin–orbit coupling has inverted the bands.", "The magnetic orders were compared without spin–orbit coupling, which is strong on Ir, and can change which is lowest.", "r²SCAN+rVV10 can choose the wrong magnetic order, or give one to a crystal that really has none."], "caution": "The crystal's structure or ground state is in some doubt; see the notes after the results.", "values": {"band_gap_eV": 1.32, "gap_type": "direct", "least_direct_gap_eV": 1.32, "band_gap_with_spin_orbit_eV": null, "sizes_of_the_largest_moments_within_atomic_spheres_μB": {"Ir": 0.57}}, "structure": {"cell": {"a": 9.667, "b": 8.476, "c": 10.806, "beta": 92.35}, "sites": [["Ra", "4e", 0, 0.5191, 0.25], ["Ir", "4c", 0.25, 0.25, 0], ["Cl", "8f", 0.0228, 0.1886, 0.9491], ["Cl", "8f", 0.1958, 0.4824, 0.5064], ["Cl", "8f", 0.2065, 0.2189, 0.2123]], "relaxed_in": "r²SCAN+rVV10", "starting_structure": "a guess, made by putting other elements into another crystal's structure, with its cell estimated from like compounds, by learned potentials and a fit to DFT's volumes"}, "ground_state": {"method": "r²SCAN+rVV10", "program": "The DFT code, and the DFT code for spin–orbit coupling, in r²SCAN's locally collinear form", "energy_above_hull_meV_per_atom": 0, "band_gap_eV": 0.24, "band_gap_with_spin_orbit_eV": 0.45, "magnetic_order": "antiferromagnetic"}, "notes_on_the_results": {"notes": ["The remaining notes are on the crystal's structure and ground state.", "The crystal's relaxation moved far from the starting structure.", "Spin–orbit coupling takes the ground state's largest spin moment from 0.50 to 0.10 μB.", "The two runs' gaps are 0.45 eV with the coupling and 0.26 eV without it. The gap with the coupling is given as it stands, so its difference from the ground state's own gap includes the change of PAW data.", "With spin–orbit coupling, Ir's spin density can point many ways within each atom, and r²SCAN has no unique form for that. The run with it takes the locally collinear form, which follows the spin's direction at each point. The gap and Ir's spin can depend strongly on that choice, and on the code. The projected form, which is the DFT code's default and takes only the spin along one axis, tends to give narrower gaps, and the multicollinear form wider ones. None is known to be the most accurate."]}, "run_times": {"this_property": ["HSE06 single point with band energies, 2 runs (64 atoms, 2 k-points, spin-polarised): 1.9 min (bands at 1 k-point) and 5.0 min (bands at 5 k-points) on 32 vCPUs (Intel Xeon)."]}}